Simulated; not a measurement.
{"formula": "Rb3ZnCl6", "space_group": "Cmc2_1", "property": "orbital make-up of the electronic states", "method": {"name": "r²SCAN+rVV10, with Löwdin's projections of the states", "program": "our DFT code", "known_error": "In our tests on 61 crystals, our DFT code and VASP agreed within 0.05 eV on a centre and 1 point on a share nine times in ten, but another choice of orbitals often changes a share by 10 to 60% of itself, and typically moves a centre by 0.1 eV, or by 0.3 for an early metal's d and 0.7 for a metal's p."}, "notes": ["Our DFT code projects the states on free atoms' orbitals, made orthogonal by Löwdin's method, and our own script averages over energy, so counts and shares are approximate.", "A shell's centre is the mean energy of the middle 80% of its filled states, over all its element's atoms, and its marks are the means around their 10% and 90% points. Its count includes its share of the bonds, so a formally empty shell has one too.", "In our tests against measurement (in arXiv:1505.05245 and arXiv:2007.11150), r²SCAN put the d states of Zn and Cd 1.6 to 3.2 eV too high.", "Energies are from the Fermi level, and states are counted down to −17 eV. A shell may have gaps between its marks, so its centre is a mean and needn't be a level. Weight in a distant band can pull a mark far out, and the centre too.", "Densities of states are of both spins, and are converged to about 5%, except beside narrow peaks and in dips. Those at the Fermi level are averaged over about 0.1 eV, so beside a steep edge they take in its tail.", "The empty d shell of Rb isn't projected on, though those of Ca, Sr and Ba are. So the other atoms' figures take in part of that weight, and can read up to about a fifth higher than they would beside one of those three.", "The rest of the states lies in shells that aren't named, such as most elements' outer s, or in no orbital, as between the atoms. Most metals' empty p shells aren't projected on, so their neighbours' counts and shares take in part of that weight.", "These states are calculated without spin–orbit coupling, which would split Rb 4p."], "caution": "The crystal's structure or ground state is in some doubt; see the notes after the results.", "values": {"filled_shells": {"Rb 4p": {"electrons_per_atom": 6.0, "centre_eV": -9.22, "lower_mark_eV": -9.3, "upper_mark_eV": -9.1}, "Zn 3d": {"electrons_per_atom": 10.0, "centre_eV": -5.18, "lower_mark_eV": -5.3, "upper_mark_eV": -3.9}, "Cl 3p": {"electrons_per_atom": 5.6, "centre_eV": -1.72, "lower_mark_eV": -3.5, "upper_mark_eV": -0.8}}, "states_at_the_fermi_level_per_eV_per_atom": 0.056, "mean_states_per_eV_per_atom_in_ranges_from_the_fermi_level": {"−1.5 to 0 eV": 1.07, "−0.3 to 0 eV": 0.054, "0 to 0.3 eV": 0.063, "0 to 1.5 eV": 0.067}, "shares_at_the_fermi_level_percent": {"Cl 3p": 98, "the rest": 2}, "states_at_the_fermi_level_per_eV_per_atom_of_its_element": {"Zn 3d": 0.0, "Cl 3p": 0.09}}, "structure": {"cell": {"a": 13.738, "b": 17.478, "c": 5.589}, "sites": [["Rb", "4a", 0, 0.1176, 0], ["Rb", "8b", 0.1828, 0.3821, 0.0341], ["Zn", "4a", 0, 0.2945, 0.5757], ["Cl", "4a", 0, 0.2871, 0.1718], ["Cl", "4a", 0, 0.4214, 0.6565], ["Cl", "8b", 0.1401, 0.2334, 0.6763], ["Cl", "8b", 0.1595, 0.0021, 0.2687]], "relaxed_in": "r²SCAN+rVV10", "starting_structure": "a calculated one from the Alexandria database"}, "ground_state": {"method": "r²SCAN+rVV10", "program": "our DFT code", "energy_above_hull_meV_per_atom": 97, "magnetic_order": "none"}, "notes_on_the_results": {"notes": ["Within 1.5 eV of the Fermi level the density of states, per eV and atom and averaged over about 0.1 eV, is highest (2.41) at −1.15 eV. It stays above half of that from −1.68 to −0.63 eV, which reaches beyond those 1.5 eV. Within 1.5 eV of the Fermi level it is lowest (0.000) at the upper end of that range.", "The remaining notes are on the crystal's structure and ground state.", "In our runs, under 1% of the halogen-rich crystals that began from a measured structure were metals without moments. So the real crystal may distort, split its valences or take moments, and have a gap, though HSE06 seldom opened one in such a metal's own structure."]}, "run_times": {"this_property": ["Our DFT code, r²SCAN+rVV10 single point with density of states (20 atoms, 112 k-points, 432-point k-mesh for the density of states): 73 s on 16 vCPUs (AMD EPYC)."]}}